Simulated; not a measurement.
{"formula": "ScAsS3", "space_group": "Pnma", "property": "refractive index and optical absorption", "method": {"name": "r²SCAN+rVV10 by independent particles, moved to HSE06's gap, without excitons, local fields, phonons or spin–orbit coupling", "program": "dft", "known_error": "In our tests on 54 crystals with direct gaps over 1.2 eV, it missed the refractive index measured below the gap by 3% on average, while Abbe numbers were about a quarter too high, and absorption near the edge was often only half the measured."}, "notes": ["Local fields would lower the index and the absorption most for light polarised perpendicular to its chains.", "The onsets share the error of HSE06's gap. In our tests on 150 semiconductors to which it gave 1 to 4 eV, HSE06 missed the measured gap by 0.3 eV on average, and was up to about 1 eV too narrow in ionic ones.", "Coordinates of k are in the reciprocal axes of the conventional cell."], "caution": "Some of these results are doubtful; see the notes after them.", "structure": {"cell": {"a": 9.532, "b": 3.614, "c": 12.888}, "sites": [["Sc", "4c", 0.1503, 0.25, 0.0364], ["As", "4c", 0.0607, 0.25, 0.639], ["S", "4c", 0.1624, 0.25, 0.478], ["S", "4c", 0.304, 0.25, 0.2062], ["S", "4c", 0.4926, 0.25, 0.6183]], "relaxed_in": "r²SCAN+rVV10", "starting_structure": "a calculated one from the Alexandria database"}, "values": {"refractive_index_at_long_wavelengths": 2.8, "electronic_permittivity": 7.85, "refractive_index_at_589_nm": 3.14, "refractive_index_at_589_nm_by_polarisation": {"along a": 3.09, "along b": 3.19, "along c": 3.16}, "birefringence_at_long_wavelengths": 0.191, "birefringence_at_589_nm": 0.099, "abbe_number": null, "onset_of_direct_absorption_at_1_per_μm_eV": 1.7, "onset_above_band_gap_eV": 0.11, "onset_of_direct_absorption_at_10_per_μm_eV": 3.03, "direct_absorption_at_589_nm_per_μm": 4.7, "efficiency_of_an_ideal_solar_cell_0.5_μm_thick_by_direct_absorption_percent": 26.6}, "ground_state": {"method": "r²SCAN+rVV10", "program": "dft", "energy_above_hull_meV_per_atom": 48, "magnetic_order": "none"}, "notes_on_the_results": {"notes": ["Every transition is moved up by 0.55 eV, which makes the least direct gap 1.63 eV, as in HSE06. The band gap in HSE06 is 1.59 eV, and without phonons nothing is absorbed between the two.", "The transition across r²SCAN+rVV10's least direct gap, at a point near k = (0, 0, 0.41), is weak: its Kane energy 2|p|²/m is 0.15 eV, as a mean over polarisations (0.04 along a, 0.00 along b and 0.40 along c). Several states lie at each end, and the Kane energy is summed over those at one end. The first transition at that point whose mean Kane energy is 1 eV or more lies 0.80 eV higher.", "Some polarisation reaches 1 per μm at 1.65 eV, and at 1.94 eV all of them do, a spread of 0.29 eV. By axis, it is first reached at 1.70 eV along a, 1.94 eV along b and 1.65 eV along c.", "Up to 9 eV, the mean ε₂, smoothed, has peaks of 12 at 4.1 eV and 11 at 6.0 eV.", "Light of 589 nm lies above the direct gap, so the index there is the real part of a complex one, which we haven't tested and which can change fast with the wavelength. The mean index rises by 0.0606 from 656 to 486 nm, for an Abbe number of 35.4, which doesn't count, since the crystal absorbs at or near those wavelengths.", "Sunlight (AM1.5G) offers 25.8 mA/cm² above the band gap of 1.59 eV, of which a film 500 nm thick on a mirror, with no reflection at its front, absorbs 22.4. With only the radiative loss of a perfect absorber with that gap, a film's efficiency would be 26.6%.", "The remaining notes are on the crystal's structure and ground state.", "At its size, the gap in r²SCAN+rVV10 is typically 20 to 40% too narrow, by our tests, and can be under half the real one."]}, "run_times": {"this_property": ["HSE06 single point with band energies (20 atoms, 48 k-points, bands at 2 k-points): 2.6 min on 32 vCPUs (Intel Xeon).", "r²SCAN+rVV10 single point with independent-particle optics, 2 runs (20 atoms, 48 k-points): 32 s (1 k-point for the optics, 49 empty bands) and 11 min (104 empty bands) on 4 vCPUs (AMD EPYC).", "Together these used 2.2 vCPU-hours."]}}